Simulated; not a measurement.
{"material": "amorphous Ge₄₉Se₅₁", "family": "selector and phase-change alloys", "design": {"base": "Ge", "second": "Se", "second_percent": 51, "third": null, "third_percent": 0, "fourth": null, "fourth_percent": 0}, "nominal_atomic_percent": {"Ge": 49.0, "Se": 51.0}, "method": "One cell of this glass, which learned potentials quenched from the melt and DFT then relaxed. One cell's values scatter about the glass's. The melts were cooled under a load, which was chosen to bring six trial glasses near their measured densities. So fast a quench leaves more disorder than a real glass has, and the composition may really crystallise or unmix. VASP then calculated the cells in r²SCAN+rVV10 at one k-point, without spin. A cell counts as relaxed if no force is over 0.15 eV/Å. A learned potential proposes how the ions follow a strain or a field, and directions in which it slides are pinned. That can leave one cell's modulus a fifth too high. The moduli are Voigt's averages, an upper bound. Neighbours are counted within 0.4 Å of the sum of their covalent radii but not across four-membered rings, and their means are over the atoms. The mean bond length averages each kind of bond's median. The formation energy is from the elements' crystals and molecules, whose runs had their own cutoff and k-meshes, with no correction. The electrons' responses are plain r²SCAN's. The spectrum is of independent electrons on a finer mesh, with the empty bands raised by HSE06's shift. Tauc's line is fitted where α is 100,000 to 400,000 per cm. The index is at 1550 nm, from that spectrum alone. The index leaves out the defects' absorption, below the Tauc gap or under 0.25 eV in r²SCAN. A nearly gapless cell's index can be a fifth from the others'.", "check_against_measurements": {"summary": "Against measurements on chalcogenide films and glasses, this method's mean error, and its root-mean-square error in a change, were: density 3% low and 4% (32 cases, and 1 with no value); Young's modulus 14% low and 20% (32 cases); index 7% high and 11% (18 cases); dielectric constant κ 4% high and 24% (8 cases, and 2 with no value); Tauc gap 22% low and 29% (27 cases). Over amorphous materials of all sorts, they were 1% high and 2% for 50 bond lengths, and 1% high and 13% for 53 coordination numbers. Between like materials the Tauc gap did no better than predicting no change. There were too few cases to judge dielectric constant κ. No formation energy or thermal conductivity was compared.", "properties": {"density": {"bar": "met", "least_change_taken_as_resolved": "10%"}, "Young's modulus": {"bar": "missed, with an error in a change of 20%, against a bar of 13% and 44% for predicting no change", "least_change_taken_as_resolved": "22%"}, "refractive index": {"bar": "missed, with an error in a change of 11%, against a bar of 3.5% and 22% for predicting no change", "least_change_taken_as_resolved": "13%"}, "mean bond length": {"bar": "missed, with an error in a change of 2.7% among films, against a bar of 2% and 22% for predicting no change", "least_change_taken_as_resolved": "4%"}, "mean coordination number": {"bar": "missed, with an error in a change of 13% (15% among films), against a bar of 10% and 69% for predicting no change", "least_change_taken_as_resolved": "17%"}}, "failed": {"Tauc gap, between like materials": "an error in a change of 29%, against a bar of 9% and 24% for predicting no change"}}, "atoms_in_the_cell": {"Ge": 49, "Se": 51}, "density_g_per_cm3": 4.781, "youngs_modulus_gpa": 31.005, "mean_coordination": 3.0, "mean_bond_length_angstrom": 2.503, "formation_energy_ev_per_atom": -0.131, "static_dielectric_constant": 20.313, "refractive_index": 3.426, "tauc_gap_ev": 0.966, "bulk_modulus_gpa": 21.911, "shear_modulus_gpa": 12.263, "electronic_dielectric_constant": 10.543, "hse06_gap_between_levels_at_gamma_ev": 1.064, "failures": [], "structure_from_the_learned_potential": {"cubic_cell_side_angstrom": 13.804, "positions_angstrom": {"Ge": [[13.442, 3.576, 2.034], [11.323, 2.838, 8.753], [5.354, 8.763, 1.311], [9.22, 3.583, 7.182], [7.035, 10.18, 4.769], [13.457, 11.277, 0.659], [2.29, 4.254, 4.578], [10.118, 8.709, 5.571], [12.511, 10.427, 7.617], [0.787, 3.724, 9.538], [5.206, 6.561, 12.054], [2.503, 1.014, 3.448], [9.111, 0.782, 10.423], [2.104, 13.693, 10.057], [6.377, 6.381, 8.659], [9.849, 9.58, 9.646], [8.514, 7.851, 10.956], [5.08, 3.374, 1.476], [10.846, 0.019, 2.164], [12.007, 6.797, 0.611], [9.004, 11.07, 1.155], [2.145, 6.528, 3.522], [13.499, 0.52, 10.715], [5.545, 0.433, 9.841], [3.656, 7.434, 0.067], [10.546, 5.204, 3.503], [7.974, 1.038, 13.75], [7.49, 7.449, 1.338], [8.929, 11.382, 8.198], [8.128, 5.711, 3.017], [0.143, 8.076, 10.16], [6.093, 12.597, 6.37], [12.864, 4.622, 6.694], [1.317, 9.25, 5.952], [2.303, 12.27, 13.456], [7.069, 2.225, 4.887], [12.186, 12.833, 4.162], [2.601, 11.595, 4.564], [9.204, 7.519, 13.342], [4.497, 12.54, 0.952], [2.299, 6.211, 7.589], [6.743, 6.279, 4.992], [13.635, 1.159, 1.147], [12.266, 12.279, 9.413], [1.344, 8.246, 13.625], [4.344, 7.033, 4.692], [7.606, 4.025, 11.164], [2.595, 2.962, 12.467], [2.931, 13.287, 7.622]], "Se": [[5.504, 0.815, 0.168], [4.455, 12.955, 3.38], [6.763, 5.509, 13.483], [3.332, 1.979, 10.244], [11.754, 0.31, 13.717], [6.185, 8.432, 10.796], [2.11, 6.462, 9.92], [1.53, 13.652, 5.722], [8.433, 13.422, 2.042], [4.716, 9.224, 3.621], [3.971, 11.24, 6.744], [0.148, 6.223, 13.218], [12.366, 5.044, 9.174], [0.958, 9.882, 8.407], [8.545, 9.326, 2.98], [0.205, 3.003, 11.876], [8.279, 13.066, 11.973], [10.254, 5.398, 13.626], [4.06, 7.696, 7.04], [2.698, 3.976, 6.968], [0.413, 6.81, 6.263], [6.669, 11.666, 8.636], [13.438, 1.538, 8.451], [10.187, 13.451, 8.531], [12.248, 6.793, 2.988], [0.801, 9.365, 1.821], [7.459, 2.081, 9.25], [0.385, 12.936, 2.555], [11.401, 10.691, 11.017], [5.217, 4.778, 10.371], [10.587, 5.511, 5.92], [11.34, 11.23, 2.373], [2.087, 0.95, 0.177], [12.894, 10.155, 5.273], [8.789, 5.826, 9.678], [6.635, 4.435, 6.496], [3.593, 5.64, 1.608], [4.184, 2.864, 3.888], [0.371, 2.869, 4.295], [7.45, 3.446, 2.564], [11.168, 8.373, 8.032], [11.071, 3.088, 2.578], [11.128, 8.901, 13.747], [7.594, 8.161, 6.296], [9.519, 11.187, 5.911], [1.262, 9.617, 11.758], [9.371, 1.843, 5.549], [6.137, 10.827, 0.368], [10.676, 2.4, 11.09], [3.502, 12.222, 11.301], [4.848, 0.91, 7.385]]}}, "structure_relaxed_by_dft": {"cubic_cell_side_angstrom": 13.812, "positions_angstrom": {"Ge": [[13.582, 3.581, 1.95], [11.37, 2.801, 8.698], [5.195, 8.929, 1.43], [9.208, 3.463, 7.187], [7.072, 10.184, 4.886], [13.148, 11.274, 0.908], [2.259, 4.226, 4.574], [10.295, 8.7, 5.64], [12.652, 10.381, 7.8], [0.822, 3.676, 9.527], [4.721, 6.23, 11.736], [2.604, 1.037, 3.366], [9.24, 0.687, 10.388], [2.083, 13.614, 10.09], [6.484, 6.305, 8.668], [9.8, 9.556, 9.714], [8.311, 7.877, 10.976], [5.135, 3.76, 1.073], [10.825, 0.598, 2.342], [11.893, 6.837, 0.577], [9.262, 11.314, 1.255], [2.137, 6.549, 3.627], [13.498, 0.581, 10.855], [5.642, 0.341, 9.856], [3.699, 7.562, 0.011], [10.518, 5.221, 3.487], [8.012, 1.07, 13.653], [7.422, 7.768, 1.523], [8.96, 11.351, 8.228], [8.116, 5.824, 2.943], [0.136, 7.952, 10.361], [6.123, 12.739, 6.363], [12.894, 4.586, 6.678], [1.389, 9.214, 6.076], [2.345, 12.114, 13.357], [7.063, 2.274, 4.68], [12.114, 13.102, 4.163], [2.62, 11.652, 4.547], [8.95, 7.617, 13.384], [4.55, 12.578, 0.821], [2.289, 6.141, 7.614], [6.773, 6.252, 4.959], [13.726, 1.138, 1.13], [12.378, 12.204, 9.542], [1.343, 8.314, 0.039], [4.373, 7.05, 4.787], [7.455, 3.973, 11.209], [2.659, 2.893, 12.469], [2.923, 13.333, 7.626]], "Se": [[5.558, 0.83, 0.034], [4.484, 13.026, 3.297], [6.563, 5.465, 13.244], [3.325, 1.904, 10.262], [11.681, 0.353, 0.071], [5.955, 8.194, 10.568], [2.122, 6.302, 9.979], [1.602, 13.77, 5.677], [8.51, 13.663, 2.125], [4.784, 9.309, 3.875], [4.009, 11.31, 6.737], [0.076, 6.315, 13.229], [12.386, 5.01, 9.17], [1.06, 9.732, 8.563], [8.569, 9.422, 2.975], [0.233, 3.028, 11.898], [8.389, 13.013, 11.977], [10.044, 5.501, 13.667], [4.113, 7.604, 7.174], [2.683, 3.903, 6.948], [0.431, 6.796, 6.231], [6.681, 11.674, 8.599], [13.468, 1.435, 8.504], [10.351, 13.328, 8.544], [12.279, 6.732, 2.947], [0.544, 9.369, 2.008], [7.614, 1.81, 9.089], [0.339, 12.977, 2.591], [11.407, 10.612, 11.079], [5.376, 4.43, 9.845], [10.616, 5.432, 5.892], [11.319, 11.168, 2.739], [2.114, 0.832, 0.103], [13.047, 10.302, 5.464], [8.876, 5.805, 9.949], [6.615, 4.275, 6.264], [3.497, 5.725, 1.61], [4.135, 2.937, 3.767], [0.259, 2.895, 4.283], [7.414, 3.622, 2.39], [11.176, 8.34, 8.101], [11.044, 3.216, 2.148], [10.961, 8.933, 13.808], [7.703, 8.127, 6.27], [9.658, 11.16, 5.972], [1.167, 9.627, 11.906], [9.388, 1.822, 5.418], [6.23, 10.875, 0.441], [10.778, 2.348, 11.04], [3.601, 12.11, 11.218], [4.867, 0.948, 7.452]]}}, "run_times": ["melt and quench on a learned NEP in LAMMPS, and an anneal on PET-MAD-S 1.6, 6 runs (100 atoms): 728 to 749 s each on 4 vCPUs (Intel Xeon).", "r²SCAN+rVV10 relaxation in VASP, 6 runs (100 atoms): 637 to 1,868 s each on 16 vCPUs (AMD EPYC, Intel Xeon).", "r²SCAN response to a field in VASP, 3 runs (100 atoms): 1,366 to 2,094 s each on 16 vCPUs (AMD EPYC, Intel Xeon).", "r²SCAN+rVV10 force constants in VASP, 3 runs (100 atoms): 502 to 652 s each on 16 vCPUs (AMD EPYC).", "r²SCAN+rVV10 elastic constants in VASP, 6 runs (100 atoms): 637 to 1,465 s each on 16 vCPUs (AMD EPYC, Intel Xeon).", "HSE06 levels in VASP, 4 runs (100 atoms): 91 to 178 s each on 16 vCPUs (AMD EPYC, Intel Xeon).", "r²SCAN optical spectrum in VASP, 4 runs (100 atoms): 402 to 771 s each on 16 vCPUs (AMD EPYC, Intel Xeon).", "r²SCAN response to a field in VASP, with no result: 102 s on 16 vCPUs (Intel Xeon)."]}